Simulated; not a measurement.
{"material": "amorphous SiO₂/largely crystalline HfO₂ with an oxide layer of 75% Ta and 25% Nb", "family": "dipole layers between amorphous silica and largely crystalline hafnia", "design": {"dopant": "Ta", "codopant": "Nb", "share": 25}, "added_cations_1e14_per_cm2": {"Nb": 1.81, "Ta": 5.44}, "method": "Learned potentials made this structure. NEP89 quenched the two films, and PET-MAD relaxed them, and then, with every mass set to 25 u, melted the middle of the stack at 5000 K, held it at 3200 K for 4.5 ps, cooled it to 1400 K in 9 ps and then to 100 K, and relaxed it. r²SCAN at 500 eV (PAW, Γ point, dipole correction) then relaxed it for up to 12 steps, towards 0.12 eV/Å. Atoms tagged 0 stayed where the potentials put them, and those tagged 2 moved as one body. The undoped stacks' and crystalline oxides' values were calculated beforehand in the DFT code, with the same PAW files. A threshold shift is the vacuum step of a blank, which is the same stack with a layer of HfO₂, less this stack's.", "check_against_measurements": "This method missed its check: for six elements, differences between mean shifts were 0.32 V off, where 0.25 was allowed and predicting no change gives 0.44. That supports a large change's direction, and not its size. The other quantities are unchecked. No measured shift was compared for Nb.", "limits": "There is no silicon channel, gate metal or fixed charge, and the layer was put at the interface by hand. The potentials have no explicit long-range electrostatics. PET-MAD's energies favour large dipoles more than r²SCAN's do, so it probably exaggerates differences between layers. The slab's free faces can set its gap. The melt's height is fixed by an assumed volume for each oxide, which the added thickness mostly repeats.", "note": "This is one small glass. Its step scatters from glass to glass by 0.6 to 1.2 V, depending on the layer, so only the mean of many is a prediction. A state's shares are as the DFT code divides it among the atoms, and another division would give other shares.", "zero_of_the_shifts": "The blank only adds HfO₂ to HfO₂, which should shift nothing, yet its vacuum step lies 0.26 ± 0.05 V from that of the stack with no layer, for an unknown cause. So the zero of these shifts is unsure by about that much, and those from the blank were mostly more negative than the measured ones. This layer's mean shift is negative from the blank and positive from the stack with no layer, so the calculation doesn't show which way it moves a threshold.", "threshold_shift_of_all_cells_V": {"mean": -0.196, "standard_error": 0.076, "cells": 127, "mean_from_the_stack_with_no_layer": 0.067}, "r2SCAN": {"vacuum_step_hafnia_less_silica_eV": -2.215, "slab_gap_eV": 3.517, "highest_filled_state_shares": {"Si": 0.01, "O": 0.94, "Hf": 0.02, "Ta": 0.02, "Nb": 0.0}, "lowest_empty_state_shares": {"Si": 0.01, "O": 0.32, "Hf": 0.05, "Ta": 0.09, "Nb": 0.54}, "threshold_shift_V": 0.349, "largest_force_left_eV_per_angstrom": 0.084, "dopants": {"Nb": {"effective_coordination_number": 5.04, "oxygen_bond_angstrom": 1.932, "share_of_its_oxygens_on_Si": 0.45, "share_of_its_oxygens_on_Hf": 0.36}, "Ta": {"effective_coordination_number": 5.33, "oxygen_bond_angstrom": 1.948, "share_of_its_oxygens_on_Si": 0.29, "share_of_its_oxygens_on_Hf": 0.54}}, "Si_O_Si_bridges": 42, "oxygens_on_one_Si": 12, "O_O_bonds": 0}, "structure_from_the_learned_potentials": {"cell_angstrom": [10.5, 10.5, 30.0], "elements": "Si O O O O Si O Si O O O O O O O O Si O O O O Si Si O Si Si Si Si O O O O O O O O O Si O O O Si Si O O O Si O Si Si Si Si O O Si O O O O O O O Si Si O O Si Si O Si O O O O O O O Hf O O O O O O Hf Hf Hf Hf Hf Hf Hf O O Hf Hf Hf Hf Hf Hf Hf Hf Hf Hf O O O O O Hf O O O Hf O O Hf O O O O O O O O O O O O O Hf O O Hf O O O O O Hf O O O O O O O O O O O O O Ta Nb O Ta O O O Nb O O O O O Ta Ta O O Ta Ta O", "tags": "0000011001100101111111111000100010000001101111100111010010010100111111102211121211121211122221211111122122122111212211122212221222112222111221121111111111111111111111111111", "positions_angstrom": [[9.438, 1.567, 7.497], [3.667, 6.087, 7.656], [10.252, 8.343, 5.876], [7.912, 2.169, 7.649], [0.241, 3.894, 8.778], [10.494, 9.158, 12.012], [4.528, 4.434, 16.184], [0.986, 3.529, 7.404], [6.335, 0.138, 7.411], [6.151, 6.089, 12.031], [3.601, 2.341, 12.236], [3.45, 8.221, 9.179], [4.907, 9.695, 5.519], [1.29, 2.075, 10.999], [9.073, 8.654, 8.375], [1.554, 1.977, 13.753], [2.311, 5.482, 11.649], [8.081, 2.505, 11.21], [1.374, 5.716, 10.329], [5.929, 1.256, 11.963], [1.597, 9.198, 12.339], [6.05, 7.273, 10.948], [8.175, 5.571, 14.384], [9.661, 8.945, 13.374], [10.442, 5.11, 9.811], [6.342, 1.71, 7.766], [2.511, 9.424, 8.589], [1.383, 8.343, 6.08], [10.165, 0.074, 11.256], [2.467, 2.821, 7.527], [5.47, 8.047, 7.46], [5.261, 2.635, 6.95], [8.162, 4.655, 13.05], [9.355, 0.16, 6.716], [1.267, 4.969, 6.73], [10.402, 2.577, 6.641], [9.43, 6.233, 9.116], [3.481, 10.419, 5.931], [10.253, 1.352, 8.891], [1.784, 10.337, 9.682], [5.431, 6.585, 9.603], [2.72, 5.62, 6.41], [5.25, 4.744, 12.018], [9.756, 4.449, 11.102], [6.112, 1.76, 9.374], [3.934, 10.361, 12.981], [2.024, 2.633, 12.34], [7.583, 8.795, 6.131], [6.082, 9.27, 6.596], [6.512, 2.274, 10.848], [4.636, 1.298, 12.939], [8.989, 7.705, 9.709], [2.229, 6.995, 5.646], [9.681, 2.638, 13.216], [9.071, 9.065, 6.787], [2.196, 9.582, 5.361], [7.352, 0.873, 18.296], [1.453, 8.596, 7.686], [3.56, 4.339, 5.743], [7.516, 7.812, 10.443], [3.37, 10.364, 7.571], [10.082, 8.06, 10.861], [4.518, 7.212, 8.468], [3.714, 2.834, 6.43], [10.23, 0.95, 15.3], [2.514, 6.827, 12.495], [0.124, 2.26, 14.455], [8.91, 3.556, 12.131], [10.366, 8.956, 16.065], [0.597, 0.851, 10.186], [5.898, 3.74, 10.962], [3.457, 1.497, 5.5], [0.225, 9.823, 22.613], [3.729, 2.049, 22.821], [8.336, 7.597, 16.733], [8.881, 0.694, 20.698], [3.756, 1.153, 18.964], [7.228, 0.576, 24.201], [5.443, 3.41, 20.931], [7.223, 9.822, 22.614], [2.235, 7.296, 17.439], [2.003, 8.77, 20.924], [2.088, 3.538, 20.888], [5.475, 6.983, 24.632], [8.782, 7.186, 18.57], [3.727, 0.575, 24.2], [3.79, 8.688, 16.507], [7.216, 9.864, 20.515], [0.094, 9.922, 20.424], [1.976, 8.414, 23.097], [8.976, 3.167, 23.117], [8.974, 4.541, 24.586], [1.977, 1.726, 24.637], [5.519, 7.349, 19.236], [5.476, 8.413, 23.097], [8.912, 2.054, 19.288], [2.147, 2.453, 18.886], [5.5, 2.238, 19.07], [7.291, 4.819, 20.474], [3.854, 4.736, 20.589], [3.674, 10.25, 20.43], [7.225, 5.833, 24.211], [3.725, 5.834, 24.211], [5.466, 8.667, 20.947], [8.975, 6.982, 24.632], [5.474, 9.788, 24.564], [3.702, 8.773, 19.019], [1.974, 4.541, 24.586], [5.477, 3.165, 23.118], [0.11, 3.088, 19.159], [10.076, 5.755, 17.799], [1.73, 0.718, 20.269], [0.225, 5.832, 24.21], [7.204, 4.767, 15.412], [3.724, 4.573, 22.632], [0.227, 0.576, 24.2], [0.24, 8.293, 19.073], [5.642, 0.691, 20.467], [10.084, 0.335, 18.479], [0.225, 4.574, 22.63], [5.476, 4.541, 24.585], [7.226, 4.575, 22.631], [1.866, 4.436, 17.78], [0.226, 2.051, 22.821], [8.979, 9.786, 24.565], [1.975, 6.982, 24.63], [7.317, 3.322, 19.08], [3.726, 7.297, 22.815], [0.225, 7.296, 22.813], [8.976, 8.412, 23.097], [7.382, 2.137, 15.424], [8.935, 3.388, 21.02], [1.978, 3.165, 23.117], [8.977, 1.725, 24.639], [7.226, 7.296, 22.814], [7.228, 2.051, 22.823], [7.159, 8.601, 18.971], [0.15, 3.424, 15.608], [0.148, 4.614, 20.52], [5.479, 1.726, 24.639], [1.977, 9.788, 24.565], [9.08, 5.865, 20.341], [8.949, 8.684, 20.977], [3.721, 9.822, 22.612], [7.682, 9.956, 15.363], [5.044, 1.751, 14.441], [4.944, 8.282, 11.621], [2.256, 9.863, 16.774], [5.258, 10.015, 16.623], [3.981, 3.676, 18.839], [4.799, 7.02, 17.201], [1.506, 1.738, 17.225], [2.018, 7.56, 19.316], [3.366, 8.552, 12.769], [5.542, 5.959, 20.779], [3.381, 5.492, 17.161], [1.532, 6.1, 20.405], [2.186, 5.67, 15.628], [5.293, 4.18, 13.542], [6.699, 0.719, 16.473], [5.525, 2.272, 17.014], [7.764, 7.114, 14.148], [3.82, 5.037, 11.317], [9.718, 5.808, 14.995], [1.7, 4.22, 12.484], [8.779, 8.487, 15.08], [5.845, 3.402, 15.227], [3.635, 6.194, 19.179], [7.072, 6.062, 18.821], [0.483, 5.128, 16.269], [0.565, 0.108, 16.796], [3.67, 8.236, 14.582]]}, "structure_after_r2SCAN": {"cell_angstrom": [10.5, 10.5, 30.0], "elements": "Si O O O O Si O Si O O O O O O O O Si O O O O Si Si O Si Si Si Si O O O O O O O O O Si O O O Si Si O O O Si O Si Si Si Si O O Si O O O O O O O Si Si O O Si Si O Si O O O O O O O Hf O O O O O O Hf Hf Hf Hf Hf Hf Hf O O Hf Hf Hf Hf Hf Hf Hf Hf Hf Hf O O O O O Hf O O O Hf O O Hf O O O O O O O O O O O O O Hf O O Hf O O O O O Hf O O O O O O O O O O O O O Ta Nb O Ta O O O Nb O O O O O Ta Ta O O Ta Ta O", "tags": "0000011001100101111111111000100010000001101111100111010010010100111111102211121211121211122221211111122122122111212211122212221222112222111221121111111111111111111111111111", "positions_angstrom": [[9.438, 1.567, 7.497], [3.667, 6.087, 7.656], [10.252, 8.343, 5.876], [7.912, 2.169, 7.649], [0.241, 3.894, 8.778], [10.428, 9.148, 11.952], [4.357, 4.455, 15.862], [0.986, 3.529, 7.404], [6.335, 0.138, 7.411], [6.069, 6.073, 11.99], [3.588, 2.301, 12.261], [3.45, 8.221, 9.179], [4.907, 9.695, 5.519], [1.286, 2.047, 11.018], [9.073, 8.654, 8.375], [1.528, 2.1, 13.802], [2.351, 5.425, 11.484], [8.116, 2.497, 11.098], [1.4, 5.713, 10.205], [5.948, 1.263, 11.888], [1.506, 9.151, 12.362], [6.05, 7.274, 10.914], [8.013, 5.593, 14.262], [9.474, 8.908, 13.225], [10.447, 5.128, 9.764], [6.342, 1.71, 7.766], [2.511, 9.424, 8.589], [1.383, 8.343, 6.08], [10.127, 0.071, 11.218], [2.467, 2.821, 7.527], [5.47, 8.047, 7.46], [5.261, 2.635, 6.95], [8.074, 4.62, 12.976], [9.355, 0.16, 6.716], [1.267, 4.969, 6.73], [10.402, 2.577, 6.641], [9.43, 6.233, 9.116], [3.481, 10.419, 5.931], [10.253, 1.352, 8.891], [1.788, 10.328, 9.695], [5.447, 6.566, 9.576], [2.72, 5.62, 6.41], [5.241, 4.698, 11.859], [9.747, 4.535, 11.077], [6.077, 1.706, 9.352], [3.92, 10.329, 12.879], [2.018, 2.641, 12.342], [7.583, 8.795, 6.131], [6.082, 9.27, 6.596], [6.546, 2.261, 10.773], [4.658, 1.238, 12.854], [8.986, 7.695, 9.685], [2.229, 6.995, 5.646], [9.7, 2.689, 13.055], [9.071, 9.065, 6.787], [2.196, 9.582, 5.361], [6.914, 0.803, 18.1], [1.453, 8.596, 7.686], [3.56, 4.339, 5.743], [7.531, 7.785, 10.443], [3.37, 10.364, 7.571], [10.106, 8.044, 10.8], [4.518, 7.212, 8.468], [3.714, 2.834, 6.43], [10.002, 0.947, 15.002], [2.615, 6.79, 12.264], [0.024, 2.324, 14.362], [8.883, 3.589, 12.019], [10.222, 8.925, 15.774], [0.593, 0.845, 10.179], [5.991, 3.754, 10.827], [3.457, 1.497, 5.5], [-0.142, 9.85, 22.186], [3.363, 2.076, 22.394], [8.247, 7.648, 16.604], [8.543, 0.71, 20.338], [3.421, 1.193, 18.625], [6.861, 0.604, 23.774], [5.067, 3.42, 20.539], [6.857, 9.85, 22.187], [1.883, 7.185, 17.076], [1.674, 8.798, 20.526], [1.723, 3.556, 20.462], [5.109, 7.011, 24.205], [8.472, 7.305, 18.513], [3.361, 0.602, 23.773], [3.498, 8.66, 16.273], [6.84, 9.954, 20.063], [-0.24, 9.977, 20.021], [1.61, 8.441, 22.67], [8.61, 3.194, 22.69], [8.608, 4.568, 24.159], [1.611, 1.754, 24.21], [5.193, 7.332, 18.908], [5.11, 8.441, 22.67], [8.541, 2.069, 18.908], [1.808, 2.46, 18.519], [5.173, 2.233, 18.744], [6.932, 4.819, 20.096], [3.47, 4.754, 20.196], [3.33, 10.249, 20.044], [6.859, 5.861, 23.784], [3.359, 5.861, 23.784], [5.089, 8.7, 20.539], [8.609, 7.01, 24.205], [5.108, 9.815, 24.137], [3.354, 8.762, 18.618], [1.608, 4.568, 24.159], [5.111, 3.193, 22.691], [-0.244, 3.023, 18.735], [9.844, 5.69, 17.889], [1.38, 0.731, 19.878], [-0.141, 5.86, 23.783], [7.071, 4.814, 15.329], [3.358, 4.601, 22.205], [-0.14, 0.604, 23.773], [-0.053, 8.355, 18.683], [5.24, 0.713, 20.182], [9.724, 0.354, 18.107], [-0.141, 4.602, 22.204], [5.109, 4.569, 24.158], [6.86, 4.603, 22.204], [1.551, 4.454, 17.636], [-0.14, 2.079, 22.394], [8.612, 9.813, 24.138], [1.608, 7.01, 24.203], [6.959, 3.344, 18.681], [3.36, 7.324, 22.388], [-0.141, 7.324, 22.386], [8.61, 8.44, 22.67], [7.328, 2.208, 15.457], [8.601, 3.412, 20.575], [1.612, 3.193, 22.69], [8.611, 1.753, 24.212], [6.859, 7.324, 22.387], [6.862, 2.079, 22.396], [6.764, 8.622, 18.588], [-0.174, 3.487, 15.511], [-0.217, 4.693, 19.951], [5.113, 1.753, 24.212], [1.611, 9.816, 24.138], [8.683, 5.919, 20.176], [8.575, 8.665, 20.45], [3.355, 9.849, 22.185], [7.476, 9.955, 15.189], [5.18, 1.579, 14.364], [4.983, 8.321, 11.55], [2.006, 9.863, 16.518], [4.961, 9.974, 16.365], [3.711, 3.765, 18.396], [4.497, 6.943, 16.911], [1.255, 1.739, 16.84], [1.683, 7.548, 18.95], [3.319, 8.536, 12.602], [5.183, 5.952, 20.426], [3.173, 5.398, 16.902], [1.223, 6.14, 20.12], [1.924, 5.439, 15.402], [5.277, 4.044, 13.355], [6.384, 0.694, 16.159], [5.22, 2.267, 16.728], [7.526, 7.108, 14.002], [3.823, 4.897, 11.119], [9.519, 5.927, 14.912], [1.726, 4.234, 12.39], [8.574, 8.465, 14.904], [5.779, 3.421, 15.087], [3.3, 6.239, 18.866], [6.782, 6.102, 18.517], [0.23, 5.16, 16.198], [0.301, 0.089, 16.492], [3.525, 8.137, 14.389]]}, "run_times": ["melt and quench of 2 cells with the learned potential PET-MAD, 64 runs (172 atoms): 3,466 to 6,627 s each on 4 vCPUs (AMD EPYC, Intel Xeon).", "r²SCAN relaxation, 128 runs (172 atoms): 137 to 808 s each on 16 vCPUs (AMD EPYC, Intel Xeon).", "HSE06 single point, 4 runs (172 atoms): 474 to 618 s each on 16 vCPUs (AMD EPYC)."]}